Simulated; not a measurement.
{"formula": "LaMgFe2O6", "space_group": "P1", "property": "magnetic ground state among collinear orders", "method": {"name": "r²SCAN+U (U = 2.5 eV on Fe)", "program": "dft", "known_error": "On oxides and halides with a U in our tests, it told rightly whether a magnet has a net moment or is an antiferromagnet in 158 of 184, missed measured ordered moments by 0.3 μB on average, and gave an order to 10 of 11 that really have none. Its competing phases and elements may have used any of our builds. Put on one zero, their energies agreed within 0.13 meV per atom in nine of ten, but about one magnetic run in fifty ended in another state."}, "notes": ["The moments are spins alone, and a site's is that within a sphere whose radius is about 0.4 of its atom's shortest bond.", "A label such as Fe1 counts that element's sites, in the structure's order.", "In our tests on oxides, the gap in r²SCAN with a U missed measured ones by 0.5 eV on average, and was about as often too wide as too narrow."], "caution": "Some of these results are doubtful; see the notes after them.", "values": {"magnetic_order": "ferrimagnetic", "kind_of_order_is_decided_in_this_method": true, "net_moment_μB_per_formula_unit": 4.0, "magnetisation_T": 0.42, "site_moments_μB": {"Fe1": 3.26, "Fe3": 3.69, "Fe2": 3.83, "Fe4": -3.88, "O7": 0.04, "O6": 0.08, "O9": 0.07, "O3": 0.09, "O10": 0.06, "O4": 0.07}, "list_of_orders": [{"order": "the ground state's order (spins opposed in all of the Fe2–Fe4 pairs at 3.69 Å, all of the Fe3–Fe4 pairs at 3.71 Å, none of the Fe1–Fe2 pairs at 3.72 Å, none of the Fe1–Fe3 pairs at 3.83 Å and all of the Fe3–Fe4 pairs at 3.86 Å)", "energy_meV_per_magnetic_atom": -80}, {"order": "spins opposed in all of the Fe2–Fe4 pairs at 3.69 Å, all of the Fe3–Fe4 pairs at 3.71 Å, all of the Fe1–Fe2 pairs at 3.72 Å, none of the Fe1–Fe3 pairs at 3.83 Å and none of the Fe3–Fe4 pairs at 3.86 Å", "energy_meV_per_magnetic_atom": -73}, {"order": "spins opposed in all of the Fe2–Fe4 pairs at 3.69 Å, none of the Fe3–Fe4 pairs at 3.71 Å, none of the Fe1–Fe2 pairs at 3.72 Å, none of the Fe1–Fe3 pairs at 3.83 Å and all of the Fe3–Fe4 pairs at 3.86 Å", "energy_meV_per_magnetic_atom": -57}, {"order": "parallel spins", "energy_meV_per_magnetic_atom": 0}, {"order": "spins opposed in all of the Fe2–Fe4 pairs at 3.69 Å, all of the Fe3–Fe4 pairs at 3.71 Å, all of the Fe1–Fe2 pairs at 3.72 Å, all of the Fe1–Fe3 pairs at 3.83 Å and all of the Fe3–Fe4 pairs at 3.86 Å", "energy_meV_per_magnetic_atom": 47}]}, "structure": {"cell": {"a": 5.345, "b": 5.483, "c": 7.569, "alpha": 91.82, "beta": 90.18, "gamma": 90.01}, "sites": [["La", "1a", 0, 0, 0], ["La", "1a", 0.4946, 0.4888, 0.4847], ["Mg", "1a", 0.4995, 0.5832, 0.9498], ["Mg", "1a", 0.9931, 0.9052, 0.5359], ["Fe", "1a", 0.4957, 0.9939, 0.2465], ["Fe", "1a", 0.4985, 0.0125, 0.7381], ["Fe", "1a", 0.9943, 0.4931, 0.2384], ["Fe", "1a", 0.9977, 0.4759, 0.7475], ["O", "1a", 0.0568, 0.5314, 0.4872], ["O", "1a", 0.2084, 0.7891, 0.7717], ["O", "1a", 0.2416, 0.226, 0.2097], ["O", "1a", 0.2872, 0.7064, 0.1827], ["O", "1a", 0.3199, 0.3143, 0.7997], ["O", "1a", 0.379, 0.9976, 0.4859], ["O", "1a", 0.561, 0.9633, 0.0005], ["O", "1a", 0.7048, 0.7047, 0.7145], ["O", "1a", 0.731, 0.2493, 0.2775], ["O", "1a", 0.7722, 0.7891, 0.3058], ["O", "1a", 0.8178, 0.1737, 0.6863], ["O", "1a", 0.878, 0.4936, 0.9987]], "relaxed_in": "r²SCAN+U (U = 2.5 eV on Fe)", "starting_structure": "a calculated one from the Alexandria database"}, "ground_state": {"method": "r²SCAN+U", "program": "dft", "energy_above_hull_meV_per_atom": 110}, "notes_on_the_results": {"notes": ["By their coarse meshes of k-points, the list's energies can be several meV off.", "The crystal's relaxation moved far from the starting structure.", "The crystal's relaxation began in space group Pmn2_1 with 20 atoms in the primitive cell, and didn't keep that symmetry.", "Spins are opposed in all of the Fe2–Fe4 pairs at 3.69 Å and in all of the Fe3–Fe4 pairs at 3.71 Å. The pairs that O bridges at over 140° are Fe–O–Fe at 3.72 Å (142°) and 3.86 Å (156°), half opposed; Fe–O–Fe at 3.83 Å (148 to 165°), all parallel; and Fe–O–Fe at 3.98 Å (158°), all opposed.", "This is the lowest state found from 35 collinear starts. The list's distances and energies, per Fe, are from rougher runs with fewer k-points, on one structure close to the final one. With the two compared states relaxed and with the full k-points, this state lies 49 meV per Fe below parallel spins. The list leaves out further states, from −48 up.", "The electrons with a U may settle in several states, and this is the lowest that a search found in this cell."]}}